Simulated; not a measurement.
{"formula": "AgZnGaF6", "space_group": "P-31c", "property": "electric field gradients and quadrupole couplings", "method": {"name": "r²SCAN", "program": "dft", "known_error": "In our tests on 74 crystals, 83 quadrupole couplings of various elements lay typically 10% from the measured ones, and within 25% four times in five, though small ones can be far off."}, "notes": ["The gradients are for atoms at rest. Vzz is the tensor's principal value of largest size. A coupling is the size of eQVzz/h, for the isotope's tabulated quadrupole moment Q (Stone, IAEA, INDC(NDS)-0833, 2021).", "The remaining notes are on the crystal's structure and ground state.", "r²SCAN puts Cu's and Ag's filled d levels too high, so such a compound's gap is typically 1 to 2 eV too narrow, and can close."], "structure": {"cell": {"a": 5.252, "c": 10.24}, "sites": [["Ag", "2b", 0, 0, 0], ["Zn", "2c", "1/3", "2/3", 0.25], ["Ga", "2d", "2/3", "1/3", 0.25], ["F", "12i", 0.019, 0.3823, 0.6467]], "relaxed_in": "r²SCAN", "starting_structure": "a calculated one from the Alexandria database"}, "values": {"sites": {"Ag": {"Vzz_1e21_V_per_m2": -1.16, "asymmetry": 0.0}, "Zn": {"Vzz_1e21_V_per_m2": 2.01, "asymmetry": 0.0, "isotope": "67Zn", "quadrupole_coupling_size_MHz": 5.93, "highest_NQR_line_MHz": 1.78}, "Ga": {"Vzz_1e21_V_per_m2": 1.1, "asymmetry": 0.0, "Vzz_axis": "along c", "isotope": "69Ga", "quadrupole_coupling_size_MHz": 4.54, "highest_NQR_line_MHz": 2.27}, "F": {"Vzz_1e21_V_per_m2": -7.88, "asymmetry": 0.8}}}, "ground_state": {"method": "r²SCAN", "program": "dft", "energy_above_hull_meV_per_atom": 20, "magnetic_order": "none"}, "notes_on_the_results": {"notes": ["By Löwdin's projections, Ga's p orbital along the axis of Vzz holds 0.35 electrons, and the two across it 0.38 each on average. These counts move charge from anions to cations, so they compare only between sites with like neighbours, and to about 0.03 electron. In our tests an imbalance of under 0.2 electron followed the gradient poorly."]}, "run_times": {"this_property": ["r²SCAN single point with electric field gradients (18 atoms, 196 k-points): 13 s on 4 vCPUs (AMD EPYC).", "r²SCAN single point (18 atoms, 196 k-points): 19 s on 4 vCPUs (AMD EPYC).", "Together these used 2.1 vCPU-minutes."]}}